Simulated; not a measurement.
{"formula": "Fe4Co3", "space_group": "C2/m", "property": "relaxed structure and formation energy", "method": {"name": "r²SCAN", "program": "dft", "known_error": "On magnetic metals in our tests, it missed measured formation enthalpies by 0.08 eV per atom and volumes by 2% on average. Its competing phases and elements may have used any of our builds. Put on one zero, their energies agreed within 0.13 meV per atom in nine of ten, but about one magnetic run in fifty ended in another state."}, "notes": ["A learned potential took the relaxation's first steps, and DFT finished it. No distortion of lower symmetry was looked for, except any that an order of spins or orbitals brings, so the crystal may be unstable against one.", "The hull is built from a list of measured and predicted phases of these elements, in the same method. Most of those were relaxed by a learned potential and then loosely by DFT, which in a few left the potential's cell as it was.", "In our tests the cohesive energies of 22 transition metals missed by 0.4 eV per atom on average, and a compound carries its elements' errors in proportion.", "The states at the Fermi level are averaged over about 0.1 eV.", "A label such as Fe1 counts that element's sites, in the structure's order.", "The formation energy is relative to ferromagnetic bcc Fe and ferromagnetic fcc Co (lower in r²SCAN than its usual form).", "r²SCAN puts the magnetic metals Cr, Fe and Co too low in energy beside many of their compounds, so one that has been made can seem unstable, most of all where that element is among its competing phases. In our tests, the formation energies of CoSb, Co₂P, Zr₂Co, HfCo₂, FeGe, FeSi and Cr₃Si lay about 0.1 to 0.2 eV per atom above measured ones, but those of Pt's alloys with Cr or Fe (CrPt₃, FePt, FePt₃ and Fe₃Pt) lay about as far below.", "r²SCAN can give a metal moments that are too large, or that the real one lacks, and can choose the wrong order."], "structure": {"cell": {"a": 9.019, "b": 2.828, "c": 6.348, "beta": 98.36}, "sites": [["Fe", "4i", 0.2889, 0, 0.8557], ["Fe", "4i", 0.4309, 0, 0.2869], ["Co", "2a", 0, 0, 0], ["Co", "4i", 0.1431, 0, 0.4296]], "relaxed_in": "r²SCAN", "before_relaxation": {"source": "a calculated one from the Alexandria database", "space_group": "C2/m", "cell": {"a": 9.034, "b": 2.829, "c": 6.371, "beta": 98.22}, "sites": [["Fe", "4i", 0.2868, 0, 0.8556], ["Fe", "4i", 0.429, 0, 0.2863], ["Co", "2a", 0, 0, 0], ["Co", "4i", 0.1411, 0, 0.4277]]}}, "values": {"formation_energy_eV_per_atom": -0.166, "energy_above_hull_meV_per_atom": 36, "cohesive_energy_eV_per_atom": 4.86, "band_gap_eV": 0.0, "states_at_fermi_level_per_eV_per_atom": 0.39, "unenhanced_sommerfeld_coefficient_mJ_per_K2_per_mol_of_atoms": 0.93, "density_g_per_cm3": 8.3, "volume_Å3_per_atom": 11.44, "magnetic_order": "ferromagnetic", "kind_of_order_is_decided_in_this_method": true, "net_moment_μB_per_formula_unit": 16.87, "dimensions_of_bonding": 3, "is_polar": false, "nearest_neighbours_Å": {"Fe–Co": 2.44}, "neighbours": {"Fe1": "6 Co (4 at 2.44 to 2.45 and 2 at 2.83 to 2.88 Å) and 8 Fe (4 at 2.49 to 2.50 and 4 at 2.81 to 2.85 Å)", "Fe2": "7 Co (2 at 2.44, 4 at 2.46 and 1 at 2.87 Å) and 7 Fe (2 at 2.50 and 5 at 2.81 to 2.85 Å)", "Co1": "10 Fe (4 at 2.44, 4 at 2.46 and 2 at 2.88 Å) and 4 Co (2 at 2.83 and 2 at 2.84 Å)", "Co2": "8 Fe (6 at 2.44 to 2.46 and 2 at 2.83 to 2.87 Å) and 6 Co (2 at 2.45 and 4 at 2.83 to 2.85 Å)"}, "lowest_mixture_of_other_formulas": [{"formula": "Fe9Co7", "space_group": "Pm-3m", "share_of_atoms": 0.857, "formation_energy_eV_per_atom": -0.205, "structure_is_from": "the Materials Project"}, {"formula": "Fe5Co3", "space_group": "Im-3m", "share_of_atoms": 0.143, "formation_energy_eV_per_atom": -0.182, "structure_is_from": "the Materials Project"}], "energy_above_that_mixture_meV_per_atom": 36}, "notes_on_the_results": {"notes": ["Another structure of this formula, one from Alexandria in space group I4/mmm, lies 29 meV per atom below the crystal. That structure has a formation energy of −0.195 eV per atom and 11.5 Å³ per atom, and is listed with 7 atoms in its primitive cell. On its own mesh of k-points, that structure's gap is zero in r²SCAN."]}, "run_times": {"relaxation_and_ground_state": ["The learned potential PET-OMat, first guess at the structure, which DFT may not use (7 atoms): 10 s on 4 vCPUs (AMD EPYC).", "r²SCAN single point, 2 runs (7 atoms): 12 s (120 k-points, spin-polarised) and 14 s (576 k-points, light settings) on 4 vCPUs (AMD EPYC).", "r²SCAN single point, 39 runs (spin-polarised): from 8 s to 26 s (both of those: 7 atoms, 576 k-points, light settings) on 16 vCPUs, summing to 9.6 min.", "r²SCAN relaxation, 5 runs (spin-polarised): from 12 s (7 atoms, 480 k-points, 6 steps) to 62 s (14 atoms, 240 k-points, 7 steps) on 16 vCPUs (AMD EPYC), summing to 2.8 min.", "r²SCAN single point with band energies, 2 runs (7 atoms, 1,152 k-points, bands at 399 k-points, spin-polarised): 21 to 22 s each on 16 vCPUs (AMD EPYC).", "Together these used 3.5 vCPU-hours."]}}